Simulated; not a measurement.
{"formula": "ScPt3", "space_group": "Pm-3m", "property": "relaxed structure and ground state", "method": {"name": "r²SCAN", "program": "ABINIT 10.8.3", "in_general": "The crystal is relaxed with density functional theory in ABINIT, a plane-wave PAW code, using r²SCAN, a meta-GGA functional, with spin. DFT starts from a learned potential's guess (PET-MAD or PET-OMat) where that lies near the starting structure, and from the starting structure too where the guess goes far. A few collinear magnetic orders are tried wherever a moment survives, and the relaxation keeps the starting symmetry unless such an order lowers it. All this is at 0 K, for perfectly ordered crystals, without zero-point energy, spin–orbit coupling, a Hubbard U or long-range dispersion forces. ABINIT's PAW files are the JTH set, which was made with PBE."}, "structure": {"cell": {"a": 3.985}, "sites": [["Sc", "1a", 0, 0, 0], ["Pt", "3c", 0, 0.5, 0.5]], "relaxed_in": "r²SCAN", "starting_structure": "a measured one from the Crystallography Open Database", "before_relaxation": {"space_group": "Pm-3m", "cell": {"a": 3.954}, "sites": [["Sc", "1a", 0, 0, 0], ["Pt", "3c", 0, 0.5, 0.5]]}}, "values": {"volume_Å3_per_atom": 15.82, "density_g_per_cm3": 16.53, "formation_energy_eV_per_atom": -1.123, "band_gap_eV": 0.0, "magnetic_order": "none"}, "measured": ["Measured at an unlisted temperature: a = 3.954 Å (Bronger, Journal of the Less-Common Metals 12, 63, 1967; COD 1523300). The relaxed volume is 2.4% larger."], "notes_on_the_results": {"notes": ["Relaxed ScPt₃: space group Pm-3m, 4 atoms in the primitive cell, 15.82 Å³ per atom, 16.53 g/cm³", "Neighbours: Sc has 12 Pt at 2.82 Å [cuboctahedron]. Pt has 4 Sc at 2.82 Å and 8 Pt at 2.82 Å [cuboctahedron]. The shortest Sc–Sc distance is 3.99 Å.", "Formation energy: −1.123 eV per atom, from hcp Sc (space group P6_3/mmc, ferromagnetic in r²SCAN, unlike the real metal; the moments lower it by about 40 meV per atom) and fcc Pt (space group Fm-3m).", "Magnetism: no moments. No lower state came from starting with parallel spins.", "Band gap (r²SCAN): none, so it is a metal. The density of states at the Fermi level, averaged over about 0.1 eV, is 0.73 per eV per atom."]}, "run_times": {"this_calculation": ["ABINIT, r²SCAN single point, 3 runs (4 atoms, light settings): from 34 s (500 k-points) to 81 s (500 k-points, spin-polarised) on 16 vCPUs (Intel Xeon), summing to 2.6 min.", "The learned potential PET-OMat, finite-difference Hessian to precondition DFT's relaxation, 2 runs (4 atoms): 8 s each on 4 vCPUs.", "ABINIT, r²SCAN relaxation, 2 runs (4 atoms, 2 steps): 73 s (500 k-points) and 1.8 min (2,048 k-points) on 16 vCPUs.", "ABINIT, r²SCAN single point with band energies (4 atoms, 686 k-points, bands at 100 k-points): 75 s on 16 vCPUs (AMD EPYC).", "Together these used 1.8 vCPU-hours."]}}